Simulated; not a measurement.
{"step": "C2H6* → C2H5* + H*", "face": "C54-TiSi₂(131)", "about": "Part of a network of reactions for the thermal atomic layer deposition of TiSi2 on itself. The slab was cut from the crystal at rev-vdW-DF2's lattice (a = 4.805, b = 8.267, c = 8.541 Å), and is 7.5 Å thick, with its lowest 50% of atoms held and Si and Ti outermost. In rev-vdW-DF2 its surface energy is 10% above that of the lowest face that was tried, (111), at chemical potentials midway between those of the film's equilibria with its two neighbouring solids. In rev-vdW-DF2's tests of this slab with Cl, CO and an adatom, a finer k-mesh than the energies' moved an energy of adsorption by up to 0.01 eV (0.8%), a wider cell (where the site was the same) by 0.008 eV (0.5%), and more held layers by 0.01 eV (0.7%), where the percentages are of those energies' mean size. By rev-vdW-DF2's static energies this ending would take up more Si even at the film's Si-poor limit, so a lone fragment here binds to a face that would probably be partly covered. The film is taken to be this form of the crystal, though it may grow in another, or be amorphous.", "method": "Plane-wave PAW DFT in our DFT code. rev-vdW-DF2 made the structures and vibrations, from starts that learned potentials proposed, and r²SCAN+rVV10, optB88-vdW and RPBE are single points on those structures. optB88-vdW is close kin to rev-vdW-DF2, so their agreement shows little, and RPBE has no dispersion, so it binds large fragments too weakly. A star marks what is adsorbed. Each fragment is alone in its cell on a clean face, where a film that grows is crowded and rough. Energies are electronic, with no zero-point energy unless they say so. The slab is Ti24Si48, with its lowest 36 atoms held, in a cell of 1.11 nm² by 25 Å, with a dipole correction. Its k-mesh is 2×2 shifted for structures and 3×3 shifted for energies, which are extrapolated from a Gaussian smearing of 0.2 eV. Each energy had a search for lower electronic states. rev-vdW-DF2's also tested for a magnet, and the other methods have spin only where it found one. Wavenumbers are with the slab held still, so by the reduced mass the stretch of a bond to one of its atoms is too low, by up to about half where that atom is much the lighter. Reactants and products are each at their lowest found, and apart, from runs that aren't among those timed here. Free molecules and solids were relaxed in rev-vdW-DF2 too, in cells and meshes of their own, and each method has one cutoff for them and the slab. Atoms count as bonded within 1.22 times the sum of their covalent radii plus 0.1 Å, and hollows of different stacking aren't told apart.", "search": "The learned potential PET-MAD began 18 scans and 40 guesses with the bonds half made, and refined the lowest, which it also tried at 24 other places. Another learned potential climbed from 32 copies of the lowest tops. DFT tried 3 of the lowest paths, and a lower one may exist. Moves between sites and conformers are taken to be faster than the step. One calculator jumped between all these structures, which is the likely cause of any warning on its trajectory's energy.", "known_errors": ["Against 15 barriers of small molecules on Ru, Rh, Ir and NiAl, derived from measurements (three are those of functionals that match molecular beams, one of them RPBE), the mean absolute error was 0.41 eV (46% of the mean size) in rev-vdW-DF2, 0.50 (55%) in r²SCAN+rVV10, 0.35 (39%) in optB88-vdW and 0.16 (18%) in RPBE. On average rev-vdW-DF2 put the 7 from the gas 0.56 eV (77%) too low, the 5 splittings on the surface 0.29 eV (31%) too low and the 3 recombinations 0.28 eV (22%) too high. In rev-vdW-DF2, 29 differences between them of over 0.2 eV (0.87 on average) were 58% off, and 86% had the right sign. So rev-vdW-DF2 missed our pass mark (0.2 eV and 25%, with differences under 50% off and 85% right in sign). RPBE met it. Trends between faces are barely tested. No measured case had a halogen, a precursor or a large ligand, or was on Mo or a silicide.", "A random 162 steps were searched again on PET-MAD alone, about three times as hard and from another seed. In rev-vdW-DF2 its top was over 0.1 eV lower (about 14% of a typical barrier) in 24, and that much higher in 11. Only 10 of the lower ones were converged saddles that lead to the products, and those were at most 0.5 eV lower.", "As a test of the program alone, VASP made r²SCAN+rVV10 single points on the same structures for 1099 steps of smaller fragments without spin. Its barriers differed from our DFT code's by a mean 0.004 eV (0.6% of their mean size), and by at most 0.03."], "outcome": "The top is a saddle that was converged on DFT's forces, with a negative curvature along its mode. DFT relaxations from its two sides gave the structures before and after it. Those could stop at 0.05 eV/Å, so either may be a shelf and no true minimum.", "top_above_the_reactants_eV": {"rev-vdW-DF2": 0.87, "r²SCAN+rVV10": 0.93, "optB88-vdW": 0.92, "RPBE": 1.1, "range": "0.23 eV, 24% of their mean size (0.06 eV without RPBE)"}, "top_above_the_free_molecule_eV": {"rev-vdW-DF2": 0.28, "r²SCAN+rVV10": 0.28, "optB88-vdW": 0.3, "RPBE": 1.05, "range": "0.77 eV, 161% of their mean size (0.02 eV without RPBE)", "signs": "agree"}, "reaction_energy_eV": {"rev-vdW-DF2": 0.26, "r²SCAN+rVV10": 0.26, "optB88-vdW": 0.29, "RPBE": 0.53, "range": "0.27 eV, 81% of their mean size (0.03 eV without RPBE)", "signs": "agree"}, "rates": {"about": "By transition-state theory, at kT/h over the highest in free energy of the top and the two sides, with no tunnelling, diffusion or count of equivalent paths. Where two fragments meet, a constant is per site, and is to be multiplied by both coverages. The adsorbate's atoms vibrate harmonically on a rigid slab, with imaginary modes and those under 50 cm⁻¹ raised to that, which understates the entropy of what is loosely bound.", "°C": [200, 300, 400], "forward": {"rev-vdW-DF2_zero_point_change_to_the_top_eV": -0.17, "rev-vdW-DF2_prefactor_over_the_top_at_300_°C_per_s": "2.7e+11", "log10_rate_constant_per_s": {"rev-vdW-DF2": [3.9, 5.3, 6.2], "r²SCAN+rVV10": [3.3, 4.7, 5.7], "optB88-vdW": [3.4, 4.8, 5.8], "RPBE": [1.5, 3.2, 4.5], "range": [2.4, 2.1, 1.7], "range_without_RPBE": [0.6, 0.6, 0.5]}}, "backward": {"rev-vdW-DF2_zero_point_change_to_the_top_eV": -0.04, "rev-vdW-DF2_prefactor_over_the_top_at_300_°C_per_s": "1.0e+13", "log10_rate_constant_per_s": {"rev-vdW-DF2": [6.9, 8.0, 8.8], "r²SCAN+rVV10": [6.2, 7.5, 8.3], "optB88-vdW": [6.7, 7.8, 8.6], "RPBE": [7.3, 8.4, 9.1], "range": [1.1, 0.9, 0.8], "range_without_RPBE": [0.7, 0.5, 0.5]}}, "from_the_gas": {"about": "Of an ideal gas that is trapped at every collision, and then either leaves or takes this step, on 15 sites a nm².", "collisions_per_site_and_s_at_10_Pa": [15000.0, 13000.0, 12000.0], "log10_chance_per_collision": {"rev-vdW-DF2": [-5.3, -4.9, -4.6], "r²SCAN+rVV10": [-5.3, -4.9, -4.6], "optB88-vdW": [-5.5, -5.1, -4.7], "RPBE": [-13.4, -11.6, -10.3], "range": [8.1, 6.7, 5.7], "range_without_RPBE": [0.2, 0.2, 0.1]}}}, "in_rev-vdW-DF2": {"apart": {"C2H6*": "C to 1 Ti; H to 1 Ti", "C2H5*": "C to 1 Si; C to 1 Ti", "H*": "H to 2 Ti"}, "along_the_path": {"before": {"eV_against_the_top_on_the_structures_mesh": -0.78, "parting_C1–H3_Å": 1.12, "bonded": "C to 1 Ti; H to 1 Ti"}, "top": {"eV_against_the_top_on_the_structures_mesh": 0.0, "parting_C1–H3_Å": 1.81, "bonded": "C to 1 Ti (×2); H to 1 Si and 1 Ti; H to 1 Ti"}, "after": {"eV_against_the_top_on_the_structures_mesh": 0.0, "parting_C1–H3_Å": 2.02, "bonded": "C to 1 Ti (×2); H to 1 Si and 1 Ti; H to 1 Ti"}}, "at_the_top": {"bonds_to_the_slab_Å": {"C1–Ti(s)": [2.23], "H3–Si(s)": [1.7], "H3–Ti(s)": [1.81], "C5–Ti(s)": [2.48], "H6–Ti(s)": [2.0]}, "own_bonds_Å": {"C1–H2": 1.09, "C1–H4": 1.09, "C1–C5": 1.49, "C5–H6": 1.17, "C5–H7": 1.1, "C5–H8": 1.1}, "bader_charge_e": -0.7, "bader_charges_e": {"C1": -0.26, "H2": 0.02, "H3": -0.41, "H4": 0.03, "C5": -0.06, "H6": -0.08, "H7": 0.04, "H8": 0.03}, "work_function_eV": {"clean": 4.38, "with_it": 4.14}, "d_band_centre_of_the_bonded_atoms_when_clean_eV": 0.95, "largest_move_of_a_slab_atom_Å": 0.2, "wavenumbers_cm-1": "115i 91 95 271 279 340 394 689 736 869 1010 1037 1060 1146 1341 1386 1394 1407 1529 2271 2958 3007 3025 3074", "structure_Å": "C1 0.00 0.00 2.26; H2 1.06 0.19 2.47; H3 -0.20 1.07 0.81; H4 -0.64 0.76 2.71; C5 -0.45 -1.41 2.46; H6 -0.62 -2.02 1.49; H7 0.29 -2.05 2.96; H8 -1.44 -1.48 2.95; Ti(s) -0.25 -0.61 0.12; Si(s) -0.88 1.79 -0.57"}}, "notes": ["No barrier was sought between the gas and its adsorbed state."], "run_times": ["a search for a fragment's poses with the learned potential PET-MAD (80 atoms): 202 s on 16 vCPUs (AMD EPYC).", "a search for a step's saddles with the learned potential PET-MAD (80 atoms): 979 s on 16 vCPUs (Intel Xeon).", "rev-vdW-DF2 search for a saddle and its ends in our DFT code, with the learned potential PET-MAD choosing the steps, 2 runs (80 atoms): 143 to 752 s each on 16 vCPUs (AMD EPYC).", "rev-vdW-DF2 relaxation of a slab in our DFT code (72 atoms): 31 s on 16 vCPUs (AMD EPYC).", "rev-vdW-DF2 single point on a slab in our DFT code, with a search for lower electronic states, 3 runs (72 to 80 atoms): 14 to 569 s each on 16 vCPUs (AMD EPYC, Intel Xeon).", "r²SCAN+rVV10 single point on a slab in our DFT code, with a search for lower electronic states, 2 runs (72 to 80 atoms): 104 to 134 s each on 16 vCPUs (AMD EPYC).", "optB88-vdW single point on a slab in our DFT code, with a search for lower electronic states, 2 runs (72 to 80 atoms): 31 to 57 s each on 16 vCPUs (AMD EPYC, Intel Xeon).", "RPBE single point on a slab in our DFT code, with a search for lower electronic states, 2 runs (72 to 80 atoms): 40 to 61 s each on 16 vCPUs (Intel Xeon).", "searches for saddles and their ends with a learned potential, and not DFT (80 atoms): 9 s on one shared H100.", "rev-vdW-DF2 force constants of an adsorbate by finite differences in our DFT code, 2 runs (80 atoms): 178 to 246 s each on 16 vCPUs (AMD EPYC)."]}